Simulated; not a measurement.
{"formula": "AgNO3", "space_group": "R3c", "property": "point defect", "of": {"defect": "Na on Ag's site"}, "method": {"name": "r²SCAN supercell at one k-point, searched from several starting structures in PBEsol, corrected for its size, and set against HSE06's band edges", "program": "VASP 6.6.1, with our DFT code for the band edges and the permittivity, and pydefect 0.10.1 for the correction"}, "notes": ["Charges from +2 to −2 were calculated, in a supercell of 60 atoms whose images lie 9.6 Å apart. There, at one mean-value k-point, away from Γ, VASP relaxed 15 defect structures with PBEsol, and then, with r²SCAN, the best at each charge that the defect held. A relaxation stops, often at its first step in the second functional, once it is predicted to gain under 4 meV more in the first or 8 meV in the second, and that gain is counted. One that runs out of steps may have up to 50 meV left. The size correction (after Kumagai and Oba) uses a static permittivity of 7.4 to 7.5 by axis.", "An electron that might trap itself beside it wasn't sought. Only the nearest neighbours are listed, so longer bonds may be left out. HSE06 often makes so wide a gap too narrow, by a few tenths of an eV or, in the widest, by over 2 eV, so levels may lie further from one edge or both than is given, and one just inside the true gap may be missed. The edges' error also passes into the formation energies of charged states, and of those with a shallow or localised carrier.", "The remaining notes are on the crystal's structure and ground state.", "r²SCAN puts Cu's and Ag's filled d levels too high, so such a compound's gap is typically 0.8 to 1.5 eV too narrow, and can close."], "caution": "Some of these results are doubtful; see the notes after them.", "values": {"host_band_gap_eV": 3.58, "stable_charges": [0], "transition_levels": [], "formation_energy_with_fermi_level_at_valence_band_top_eV": {"0": -0.01}, "formation_energy_with_fermi_level_in_mid_gap_eV": -0.01, "growth_for_these_energies": {"chemical_potentials_from_elements_at_0_K_eV": {"Na": -3.77, "Ag": -0.24}, "in_equilibrium_with": ["N₂ gas at 1000 K and 1 bar", "solid AgO from the Materials Project", "solid NaNO₃ from the Materials Project"]}}, "structure": {"cell": {"a": 5.155, "c": 16.388}, "sites": [["Ag", "6a", 0, 0, 0], ["N", "6a", 0, 0, 0.2246], ["O", "18b", 0.1263, 0.3981, 0.3907]], "relaxed_in": "r²SCAN", "starting_structure": "a calculated one from the Materials Project"}, "ground_state": {"method": "r²SCAN", "program": "our DFT code", "energy_above_hull_meV_per_atom": 0, "magnetic_order": "none"}, "notes_on_the_results": {"notes": ["Aligned by the mean electrostatic potential, HSE06's valence-band top lies 0.92 eV below r²SCAN's, and its conduction-band bottom 0.50 eV above r²SCAN's, whose gap is 2.16 eV with the supercell's settings. Unless it is said below, a deep level stays put while those edges move, so its depth changes by that edge's shift.", "At a charge of 0, it has 6 O at 2.39 to 2.41 Å, where Ag had 6 O at 2.41 to 2.55 Å. At a charge of +1 the defect has the localised hole. 64% of its orbital is on one Ag, with 7% on one O nearby. The Ag's 6 bonds to O, of 2.41 to 2.53 Å, change by between −0.28 and +0.08 Å. The Ag moves 0.23 Å relative to those neighbours.", "By these energies the crystal can't form from N₂ and O₂ at 1000 K and 1 bar (−1.03 eV for N and −1.10 eV for O), so the growth that needs the least of those gases is taken, whether or not it is the best.", "The following capture's numbers are only for information, and aren't settled, since the energy of one of its two charges isn't. At a charge of +1 the defect can capture an electron from the conduction-band bottom, which frees 2.80 eV. The atoms then move, by 5.6 amu^½ Å in mass-weighted distance, and give 0.87 eV to phonons, so the emission peaks at 1.92 eV. Of that relaxation, 0.28 eV is the correction for the cell's size, mostly for the ions' polarisation beyond it. The motion and its forces are only those within the cell. By the forces that set off that motion, the phonons' mean energy is 69 meV, and so the Huang–Rhys factor is 13. That makes the band 0.58 eV wide at half its height in the cold, and 0.62 eV at 300 K. The two states' parabolas cross 1.1 eV up, which is the classical barrier to capture without light. Any error in HSE06's gap passes into these energies.", "A hole traps itself beside it by 0.79 eV, and in the perfect crystal by 0.73 eV, so the defect hardly binds it, and the energy and levels at a charge of +1 aren't counted.", "These numbers aren't settled, and are only for information. With the Fermi level at the valence-band top, the formation energy came out at −0.80 eV at a charge of +1. A localised carrier's energy is from an orbital of the distorted cell without it, and moves with its band edge from r²SCAN to HSE06. Counted from the valence-band top, the runs put the level (+1/0) at 0.79 eV.", "When neutral it costs about nothing, so it mixes freely with the host.", "Another form of this crystal is 4 meV per atom lower, so this one may be unstable to a distortion that this supercell can't hold."], "on_the_method": {"known_error": "This sort of defect wasn't checked systematically, but donors' levels deeper than 0.1 eV were 0.4 eV from measured ones on average, and anion vacancies' 0.6 eV; formation energies were 0.5 eV off for Schottky and Frenkel pairs, nearly all in halides, and a like calculation of neutral oxygen vacancies was 0.8 eV off."}}, "run_times": {"this_property": ["Our DFT code, r²SCAN single point (10 atoms, 108 k-points): 4 s on 4 vCPUs (AMD EPYC).", "Our DFT code, HSE06 single point with band energies (10 atoms, 108 k-points, bands at 1 k-point): 16 s on 16 vCPUs (AMD EPYC).", "Our DFT code, r²SCAN single point with band energies (10 atoms, 196 k-points, bands at 4 k-points): 11 s on 4 vCPUs (Intel Xeon).", "Our DFT code, r²SCAN DFPT Γ-point phonons, permittivity and Born charges with their ground state (10 atoms, 128 k-points, further k-points of its own for the field's response): 27 s on 4 vCPUs (AMD EPYC 9R45).", "pydefect, finite-size charge corrections, 15 runs: 2 to 5 s each on 4 vCPUs, summing to 44 s.", "Its runs, timed or not, include those on the perfect crystal, and any on an element, but not those behind its hull of competing phases."]}}